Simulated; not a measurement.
{"subject": "A step of wet etching: the Si–B bond of SiH₂(OH)–BH₃⁻, attacked in water by ClO⁻, as an oxidant, with 3 further water molecules", "context": "The cluster is a free molecule that stands for one site of boron-doped silicon, with no lattice to hold it. The etchant is met in alkaline hypochlorite. Clusters and etchants are crossed systematically, so this needn't be a workable etch, and one step's rate isn't a film's etch rate.", "cluster_smiles": "O[SiH2:1][BH3-:2]", "etchant_smiles": "[O-:3][Cl:4]", "numbered_atoms": "1 is the centre, 2 leaves it, and 3 or an atom like it attacks, and parts from 4. Protons on N, O, S and halogens are free to move, so the names are of the starting forms.", "total_charge": -2, "method": {"search": "A learned potential (OrbMol-v2), with a correction for the solvent that we fitted to DFT, searched at random for the complexes, intermediates and saddles, with protons passing directly or by way of the other molecules. It kept only paths on which the named etchant breaks the named bond, though a water may bind the centre too, and which leave the cluster's other bonds whole. So an attack by another of the molecules, on another bond or on a capping group may be faster. Most of that search ran on a quicker network that we taught to copy the potential, which then refined the lowest. All structures are closed shells, so no path by way of radicals, or of the solid's own electrons and holes, was searched.", "structures_and_vibrations": "B3LYP-D4 in PySCF, in a C-PCM continuum of water with SMD's radii (but at least 2 Å for metals), then converged the lowest candidates, followed each saddle downhill to both its ends by relaxations in short steps, and gave the vibrations, by differences of its forces. Its basis is def2-SVP on H to F, and def2-TZVP on heavier atoms without the main groups' f functions, with diffuse functions on N, chalcogens and halogens. Every structure, vibration and energy here is from DFT or beyond. ", "energies": "Final energies are single points by PySCF, in the def2-TZVPD basis with density fitting, in SMD's continuum of water at 25 °C, with SMD18's radii for Br and I and at least 2 Å for each metal. Elements past Kr have def2's scalar-relativistic core potentials, and there is no other relativity, no spin–orbit coupling and no counterpoise correction. The second continuum is C-PCM, with 1.2 times the van der Waals radii (1.32 Å for H, and at least 2.4 Å for metals) and no surface tensions. The values in a vacuum are on the same structures. There most ions with two or more negative charges don't bind their last electrons, which only the basis holds in. CCSD(T) is a composite estimate of its basis limit in a vacuum, with ωB97M-V's solvation energy added: Hartree–Fock in quadruple zeta, MP2's correlation extrapolated from triple and quadruple zeta (both by PySCF), and Psi4's DLPNO-CCSD(T) less its local MP2 in triple zeta, with its normal cut-offs, but for a tight one on pairs and looser ones on triples. The bases are jun-cc-pV(n+d)Z for H, B to F and Al to Cl, cc-pwCVnZ for the d block, and aug-cc-pwCVnZ less its highest diffuse shell for the heavier p block, with core potentials from Cu on. The d block's outer cores and the heavier p block's d shells are correlated, and other cores are frozen. On 14 small reactions of ours, the local approximation was 0.014 eV (0.6% of their mean size) from canonical CCSD(T) on average, and at most 0.04 eV (3%), and bound every complex a little too weakly.", "charges_and_bond_orders": "Charges, Wiberg's bond orders (both in intrinsic atomic orbitals) and frontier levels are ωB97M-V's in SMD. Atoms are numbered by their lines in that point's own structure, and angles are in degrees.", "free_energies": "A free energy adds to each method's energy the zero-point and thermal terms of a rigid rotor and harmonic oscillator, with Grimme's free-rotor entropy for soft modes, at 1 mol/L. Each state is the lowest arrangement that was found for it, with no symmetry number or entropy of conformers, so values are for one bond. Changes of conformer and of hydrogen bonds, the moves of protons away from an intermediate's centre or within the reactants' and products' complexes, and a metal's uptake of water are all taken to be fast.", "barriers_and_rates": "The barrier is the largest rise in free energy along the path, from the separate reactants, their complex, or any intermediate that is reached before that rise's top. B3LYP-D4, with estimated thermal terms, judges which minima off the path are so reached. But where such a minimum seemed deep enough to raise the barrier, and its way in lay within about 30 kJ/mol of that top, ωB97M-V at 25 °C settles it for all methods. Every method's barrier is along the path that is lowest by ωB97M-V, which needn't be its own lowest. Rates are Eyring's, with no tunnelling or recrossing. The continuum is that of pure water at 25 °C at every temperature, which is a rough stand-in for a hot or concentrated bath, and its own entropy is counted in the energy. Bringing molecules together costs a gas's entropy here, so a barrier from the separate reactants probably grows too fast with temperature, by roughly 15 kJ/mol in 100 K, and these rates give no reliable activation energy."}, "known_errors": "These calculations missed their check against measurements, in every method. On 31 measured rates of molecules in water, ωB97M-V's barriers are 13 kJ/mol (17%) off on average, which is over a hundredfold in rate. It orders 49 of 53 clearly different pairs of molecules' rates rightly, but its differences are about as far off as the measured ones are large. Against 19 etch rates of Si, Ge and their compounds, each taken as one site's barrier, it's 27 kJ/mol (30%) off, and orders only 16 of 21 clear pairs rightly, so it doesn't predict selectivities. Its 22 activation energies are 30 kJ/mol (51%) too low on average. No molecule tested an oxidation, fluoride's attack on Si, or any bond of Si or Ge but Si–O, and nothing tested HfO₂, ZrO₂, a low-k film or any III–V compound but AlN. The products' complex is the lowest oxidised form that was found, which may lie further steps beyond the last saddle. The search sought only the transfer of the oxidant's O, and not of its Cl, which may be much faster. In our own tests, three new searches in place of the one, with an earlier and less thorough way of following them up, moved 102 barriers by 4 kJ/mol (6%) on average, 13 of them by over 10, and by at most 26. Converging and vibrating the structures again in a triple-zeta basis on every atom moved 21 smaller cases' barriers by 1.2 kJ/mol (1.4%) on average, and by at most 4. The forces leave out the grid's response. Adding it, on a finer grid, moved 34 structures' free energies by 0.3 kJ/mol on average (0.4% of a typical barrier), and by at most 3.", "separate_reactants": {"about": "The zero of every level is the cluster alone at 1 mol/L, and the etchant together with its waters at 1 mol/L, each in the continuum.", "cluster": {"centre": "Si2", "centre's_charge": 0.96, "centre's_neighbours": [{"atoms": "Si2–B1", "group": "BH₃, which leaves", "length_ang": 1.992, "bond_order": 1.02, "charge": -0.78}, {"atoms": "Si2–O3", "group": "OH", "length_ang": 1.71, "bond_order": 0.7, "charge": -0.94, "hydrogen_bonds_accepted": 0, "angle_from_the_leaving_atom": 115}, {"atoms": "Si2–H7", "group": "H", "length_ang": 1.504, "bond_order": 0.9, "charge": -0.21, "angle_from_the_leaving_atom": 117}, {"atoms": "Si2–H8", "group": "H", "length_ang": 1.509, "bond_order": 0.88, "charge": -0.23, "angle_from_the_leaving_atom": 115}], "highest_filled_eV": -8.628, "lowest_empty_eV": 1.025}, "etchant_with_its_waters": {"molecules": "OCl⁻ + 3 H₂O", "highest_filled_eV": -9.177, "imaginary_modes_counted_as_real_per_cm": ["35i"]}}, "mechanism": "oxidation in one step", "lowest_path_found": [{"point": "the reactants' complex", "molecules": "BSiH₆O⁻ + OCl⁻ + 3 H₂O", "free_energy_at_25_C_kJ_per_mol": {"ωB97M-V": 31.1, "PBE0-D3(BJ)": 28.4, "r²SCAN-D4": 25.1, "LC-ωPBE-D3(BJ)": 34.8, "CCSD(T)": 32.4, "ωB97M-V in C-PCM": 28.2}, "energy_without_thermal_terms_by_ωB97M-V_kJ_per_mol": -37.0, "centre": "Si2", "centre's_charge": 0.94, "centre's_neighbours": [{"atoms": "Si2–B3", "group": "BH₃, which leaves", "length_ang": 1.996, "bond_order": 1.02, "charge": -0.78}, {"atoms": "Si2–O1", "group": "OH", "length_ang": 1.696, "bond_order": 0.71, "charge": -0.91, "hydrogen_bonds_accepted": 1, "angle_from_the_leaving_atom": 117}, {"atoms": "Si2–H10", "group": "H", "length_ang": 1.506, "bond_order": 0.9, "charge": -0.21, "angle_from_the_leaving_atom": 115}, {"atoms": "Si2–H11", "group": "H", "length_ang": 1.512, "bond_order": 0.88, "charge": -0.23, "angle_from_the_leaving_atom": 114}]}, {"point": "saddle 1", "what": "Between the two ends of its descents, Si2–O4 forms, B3–O4 forms, Si2–B3 breaks and O4–Cl5 breaks.", "unstable_mode_per_cm": "360i", "that_mode_mostly_changes": ["O4–Cl5", "B3–O4", "Si2–O4"], "free_energy_at_25_C_kJ_per_mol": {"ωB97M-V": 82.5, "PBE0-D3(BJ)": 77.3, "r²SCAN-D4": 53.0, "LC-ωPBE-D3(BJ)": 100.7, "CCSD(T)": 80.9, "ωB97M-V in C-PCM": 85.6}, "energy_without_thermal_terms_by_ωB97M-V_kJ_per_mol": 23.3, "centre": "Si2", "centre's_charge": 0.95, "centre's_neighbours": [{"atoms": "Si2–B3", "group": "BH₃, which leaves", "length_ang": 2.074, "bond_order": 0.88, "charge": -0.77}, {"atoms": "Si2–O1", "group": "OH", "length_ang": 1.834, "bond_order": 0.5, "charge": -0.92, "hydrogen_bonds_accepted": 1, "angle_from_the_leaving_atom": 95}, {"atoms": "Si2–O4", "group": "O(Cl)", "length_ang": 1.895, "bond_order": 0.42, "charge": -0.63, "hydrogen_bonds_accepted": 2, "angle_from_the_leaving_atom": 83}, {"atoms": "Si2–H10", "group": "H", "length_ang": 1.505, "bond_order": 0.88, "charge": -0.23, "angle_from_the_leaving_atom": 123}, {"atoms": "Si2–H11", "group": "H", "length_ang": 1.5, "bond_order": 0.88, "charge": -0.23, "angle_from_the_leaving_atom": 126}], "other_changing_bonds": [{"atoms": "B3–O4", "length_ang": 2.624, "bond_order": 0.08}, {"atoms": "O4–Cl5", "length_ang": 1.852, "bond_order": 0.86}]}, {"point": "the products' complex", "molecules": "BSiH₆O₂⁻ + Cl⁻ + 3 H₂O", "free_energy_at_25_C_kJ_per_mol": {"ωB97M-V": -443.9, "PBE0-D3(BJ)": -427.8, "r²SCAN-D4": -439.3, "LC-ωPBE-D3(BJ)": -431.6, "CCSD(T)": -446.6, "ωB97M-V in C-PCM": -454.0}, "energy_without_thermal_terms_by_ωB97M-V_kJ_per_mol": -526.5, "centre": "Si2", "centre's_charge": 1.36, "centre's_neighbours": [{"atoms": "Si2–B3", "group": "BH₃(O), which leaves", "length_ang": 2.792, "bond_order": 0, "charge": -0.12}, {"atoms": "Si2–O1", "group": "OH", "length_ang": 1.652, "bond_order": 0.76, "charge": -0.94, "hydrogen_bonds_accepted": 0}, {"atoms": "Si2–O4", "group": "O(B)", "length_ang": 1.625, "bond_order": 0.78, "charge": -0.9, "hydrogen_bonds_accepted": 1}, {"atoms": "Si2–H10", "group": "H", "length_ang": 1.484, "bond_order": 0.87, "charge": -0.21}, {"atoms": "Si2–H11", "group": "H", "length_ang": 1.484, "bond_order": 0.87, "charge": -0.21}]}], "barrier": {"at_25_C_kJ_per_mol": {"ωB97M-V": 82.5, "PBE0-D3(BJ)": 77.3, "r²SCAN-D4": 53.0, "LC-ωPBE-D3(BJ)": 100.7, "CCSD(T)": 80.9, "ωB97M-V in C-PCM": 85.6}, "range_over_the_methods_kJ_per_mol": 47.7, "that_range_as_percent_of_ωB97M-V's_barrier": 58, "by_ωB97M-V_it_runs": "from the separate reactants to saddle 1", "its_parts_by_ωB97M-V_kJ_per_mol": {"energy_in_a_vacuum": 264.5, "the_continuum": -241.2, "zero_point_energy": 7.8, "thermal_enthalpy": -1.0, "minus_T_times_entropy": 52.4}, "the_same_rise_by_the_structures'_B3LYP-D4_kJ_per_mol": 76.6}, "rates": [{"celsius": 25, "barrier_by_ωB97M-V_kJ_per_mol": 82.5, "log10_of_the_rate_per_second_with_1_mol_per_L_of_etchant": {"ωB97M-V": -1.7, "PBE0-D3(BJ)": -0.8, "r²SCAN-D4": 3.5, "LC-ωPBE-D3(BJ)": -4.8, "CCSD(T)": -1.4, "ωB97M-V in C-PCM": -2.2}, "log10_of_the_dilute_rate_constant_from_the_separate_reactants_by_ωB97M-V_L_per_mol_s": -1.7}, {"celsius": 80, "barrier_by_ωB97M-V_kJ_per_mol": 91.8, "log10_of_the_rate_per_second_with_1_mol_per_L_of_etchant": {"ωB97M-V": -0.7, "PBE0-D3(BJ)": 0.1, "r²SCAN-D4": 3.7, "LC-ωPBE-D3(BJ)": -3.4, "CCSD(T)": -0.5, "ωB97M-V in C-PCM": -1.2}}], "net_reaction": {"about": "That bond's reaction with the neutral reagent, between separate molecules in the continuum with no explicit water, each at 1 mol/L but for water, which is pure. The path's own products may differ from these, as by taking up water. Against eight measured equilibria, ωB97M-V's net reactions are 28 kJ/mol (109%) too favourable for the four in which HF replaces a borate's OH, and 6 (47%) off on average for the rest.", "smiles": "OCl + [BH3-][SiH2]O >> Cl + [BH3-]O[SiH2]O", "free_energy_at_25_C_kJ_per_mol": {"ωB97M-V": -392.5, "PBE0-D3(BJ)": -374.0, "r²SCAN-D4": -386.9, "LC-ωPBE-D3(BJ)": -388.1, "CCSD(T)": -398.6, "ωB97M-V in C-PCM": -393.6}, "energy_without_thermal_terms_by_ωB97M-V_kJ_per_mol": -402.9}, "other_saddles_or_held_points": {"about": "These are the structures' own B3LYP-D4 energies, with no thermal terms, above the reactants' complex. None is on the paths above.", "list": [{"between": ["the products' complex", "an adduct"], "is_a_saddle": true, "energy_kJ_per_mol": 53.4, "changing_bonds_ang": ["Si–B 2.08", "Si–O 1.88", "B–O 2.63", "O–Cl 1.85"]}]}, "starts_in_the_search": 8164, "doubts": ["With a charge of -2, the continuum's errors are likely to be much larger than usual."], "series": ["SiH₂(OH) bound to a dopant, in which what changes is the group that leaves", "SiH₂(OH)–BH₃⁻ with each etchant"], "structures_ang": {"the separate cluster": ["B 1.036 -0.661 -0.185", "Si -0.645 0.398 -0.329", "O -1.423 0.702 1.164", "H 1.518 -0.784 -1.320", "H 0.787 -1.776 0.290", "H 1.832 -0.053 0.545", "H -1.763 -0.203 -1.136", "H -0.500 1.759 -0.964", "H -0.841 0.617 1.934"], "the reactants' complex": ["O 0.298 0.165 -0.822", "Si 1.836 0.245 -0.113", "B 1.929 0.954 1.751", "O -1.828 -0.421 0.620", "Cl -1.503 -1.826 1.522", "O -0.413 -0.967 -3.139", "O -1.303 1.732 2.131", "O -2.904 -1.205 -1.740", "H -0.478 -0.066 -0.224", "H 2.603 1.034 -1.141", "H 2.428 -1.136 -0.275", "H 1.430 2.088 1.796", "H 1.337 0.194 2.525", "H 3.125 1.023 2.065", "H 0.031 -1.826 -3.195", "H -0.070 -0.555 -2.299", "H -1.527 0.921 1.597", "H -0.328 1.757 2.113", "H -2.550 -0.928 -0.854", "H -2.113 -1.182 -2.318"], "saddle 1": ["O 0.737 2.340 -0.351", "Si 0.760 0.643 0.345", "B -0.364 -0.188 -1.187", "O 0.652 -1.112 1.049", "Cl 1.436 -1.554 2.668", "O -1.683 3.442 -0.095", "O 2.032 -2.832 -0.532", "O -1.912 -1.768 1.638", "H -0.982 -1.520 1.390", "H 2.263 0.578 0.379", "H 0.225 1.198 1.632", "H -1.447 0.408 -1.104", "H -0.554 -1.404 -1.234", "H 0.259 0.181 -2.194", "H -2.294 2.736 -0.353", "H -0.777 3.029 -0.198", "H 1.646 -2.748 -1.416", "H 1.506 -2.195 0.020", "H 0.929 2.329 -1.301", "H -2.430 -1.563 0.845"], "the products' complex": ["O 1.039 0.948 -1.884", "Si -0.133 1.746 -1.037", "B 0.912 1.486 1.540", "O -0.217 1.339 0.534", "Cl 0.873 -2.133 -2.126", "O -2.213 -1.800 -1.362", "O 1.014 -1.946 1.039", "O -1.614 -0.889 1.217", "H 0.975 -0.036 -1.969", "H 0.217 3.178 -1.206", "H -1.467 1.456 -1.618", "H 1.512 2.562 1.369", "H 0.442 1.439 2.685", "H 1.748 0.567 1.407", "H -1.291 -1.934 -1.671", "H -2.094 -1.465 -0.443", "H 1.011 -2.032 0.058", "H 1.310 -1.026 1.198", "H -1.217 -0.011 0.986", "H -0.811 -1.449 1.283"]}, "run_times": ["search by a learned potential (OrbMol-v2) plus a model of solvation, 2 runs (11 to 20 atoms): 164 to 1,235 s each on 16 vCPUs (AMD EPYC).", "convergence of saddles, with the descents to their ends, by B3LYP-D4 in C-PCM water, in PySCF, 3 runs (20 atoms): 681 to 1,584 s each on 8 vCPUs (AMD EPYC).", "relaxation of the lowest candidates by B3LYP-D4 in C-PCM water, in PySCF, 2 runs (20 atoms): 225 to 291 s each on 8 vCPUs (AMD EPYC).", "vibrations by B3LYP-D4 in C-PCM water, in PySCF, 3 runs (20 atoms): 239 to 404 s each on 16 vCPUs (AMD EPYC, Intel Xeon).", "def2-TZVPD single points in PySCF, in four functionals in SMD water, and in ωB97M-V also in C-PCM and a vacuum, 9 runs (2 to 20 atoms): 9 to 680 s each on 4 vCPUs (AMD EPYC, Intel Xeon).", "search by a learned potential (OrbMol-v2) plus a model of solvation, 4 runs (2 to 10 atoms): 9 to 190 s each on 4 vCPUs (AMD EPYC, Intel Xeon).", "relaxation of the lowest candidates by B3LYP-D4 in C-PCM water, in PySCF, 5 runs (2 to 11 atoms): 16 to 142 s each on 4 vCPUs (AMD EPYC, Intel Xeon).", "vibrations by B3LYP-D4 in C-PCM water, in PySCF, 5 runs (2 to 11 atoms): 7 to 135 s each on 4 vCPUs (AMD EPYC)."]}